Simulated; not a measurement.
{"formula": "BaSrAg2In2", "space_group": "P-3m1", "property": "electric field gradients and quadrupole couplings", "method": {"name": "r²SCAN", "program": "dft", "known_error": "In our tests on 74 crystals, none a known magnet or with a U, 83 quadrupole couplings lay typically 10% from the measured ones, but small ones can be far off, and in four salts with nearly degenerate d orbitals Fe's Mössbauer splittings were mostly 1.6 to 3 times too large."}, "notes": ["The gradients are for atoms at rest. Vzz is the tensor's principal value of largest size. A coupling is the size of eQVzz/h, for the isotope's tabulated quadrupole moment Q (Stone, IAEA, INDC(NDS)-0833, 2021).", "Spin–orbit coupling is left out, which can move the gradients at and beside In. In our tests it moved some heavy elements' by next to nothing, and Bi's in Bi₂Se₃ by over half.", "The gradients are those of the magnetic state, whose order, uneven filling of the orbitals or slight distortion can give a site a gradient or an asymmetry that the structure's symmetry forbids. Where it makes a site's atoms differ, the largest is given. An NQR line leaves out the hyperfine field of that order, which would split it."], "caution": "Some of these results are doubtful; see the notes after them.", "structure": {"cell": {"a": 4.913, "c": 8.786}, "sites": [["Ba", "1a", 0, 0, 0], ["Sr", "1b", 0, 0, 0.5], ["Ag", "2d", "1/3", "2/3", 0.2789], ["In", "2d", "1/3", "2/3", 0.7269]], "relaxed_in": "r²SCAN", "starting_structure": "a calculated one from the Alexandria database"}, "values": {"sites": {"Ba": {"Vzz_1e21_V_per_m2": -5.41, "asymmetry": 0.0, "isotope": "137Ba", "quadrupole_coupling_size_MHz": 30.9, "highest_NQR_line_MHz": 15.4}, "Sr": {"Vzz_1e21_V_per_m2": null}, "Ag": {"Vzz_1e21_V_per_m2": 8.53, "asymmetry": 0.0}, "In": {"Vzz_1e21_V_per_m2": 13.5, "asymmetry": 0.0, "Vzz_axis": "along c", "isotope": "115In", "quadrupole_coupling_size_MHz": 252, "highest_NQR_line_MHz": 42.1}}}, "ground_state": {"method": "r²SCAN", "program": "dft", "energy_above_hull_meV_per_atom": 79, "magnetic_order": "antiferromagnetic"}, "notes_on_the_results": {"notes": ["In 10²¹ V/m², Vzz comes out as +0.06 (asymmetry 0.00) at Sr. That isn't given as a value, since it changes much with the k-points.", "By Löwdin's projections, In's p orbital along the axis of Vzz holds 0.71 electrons, and the two across it 0.86 each on average. These counts move charge from anions to cations, so they compare only between sites with like neighbours, and to about 0.03 electron. In our tests an imbalance of under 0.2 electron followed the gradient poorly.", "At Ba and Ag, a coarser mesh of k-points may change the gradient by up to a quarter, or by 0.04 × 10²¹ V/m² where it is small.", "The remaining notes are on the crystal's structure and ground state.", "Only some starts reach its moments, and DFT often gives such a metal moments that the real one lacks, so this one's may not be real."]}, "run_times": {"this_property": ["r²SCAN single point with electric field gradients, 2 runs (12 atoms, spin-polarised): 36 s (300 k-points) and 75 s (676 k-points) on 16 vCPUs (AMD EPYC).", "r²SCAN single point (12 atoms, 288 k-points, spin-polarised): 67 s on 16 vCPUs (AMD EPYC).", "Together these used 47 vCPU-minutes."]}}